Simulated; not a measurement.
{"formula": "CrMnIrGe", "space_group": "F-43m", "property": "relaxed structure and formation energy", "method": {"name": "r²SCAN", "program": "dft", "known_error": "On magnetic metals in our tests, it missed measured formation enthalpies by 0.08 eV per atom and volumes by 2% on average. Its competing phases and elements may have used any of our builds. Put on one zero, their energies agreed within 0.13 meV per atom in nine of ten, but about one magnetic run in fifty ended in another state."}, "notes": ["A learned potential took the relaxation's first steps, and DFT finished it. No distortion of lower symmetry was looked for, except any that an order of spins or orbitals brings, so the crystal may be unstable against one.", "The values with spin–orbit coupling rest on a further run, with no atom moved and the spins started along c. All the others leave it out.", "The hull is built from a list of measured and predicted phases of these elements, in the same method. Most of those were relaxed by a learned potential and then loosely by DFT, which in a few left the potential's cell as it was.", "In our tests the cohesive energies of 22 transition metals missed by 0.4 eV per atom on average, and a compound carries its elements' errors in proportion.", "The states at the Fermi level are averaged over about 0.1 eV.", "Our list of phases has no other structure of this formula, so none was compared.", "r²SCAN puts the magnetic metals Cr, Fe and Co too low in energy beside many of their compounds, so one that has been made can seem unstable, most of all where that element is among its competing phases. In our tests, the formation energies of CoSb, Co₂P, Zr₂Co, HfCo₂, FeGe, FeSi and Cr₃Si lay about 0.1 to 0.2 eV per atom above measured ones, but those of Pt's alloys with Cr or Fe (CrPt₃, FePt, FePt₃ and Fe₃Pt) lay about as far below.", "r²SCAN can give a metal moments that are too large, or that the real one lacks, and can choose the wrong order."], "caution": "Some of these results are doubtful; see the notes after them.", "values": {"formation_energy_eV_per_atom": -0.276, "energy_above_hull_meV_per_atom": 40, "cohesive_energy_eV_per_atom": 4.71, "band_gap_eV": 0.0, "states_at_fermi_level_per_eV_per_atom": 0.53, "unenhanced_sommerfeld_coefficient_mJ_per_K2_per_mol_of_atoms": 1.25, "density_g_per_cm3": 11.28, "volume_Å3_per_atom": 13.68, "magnetic_order": "ferrimagnetic", "kind_of_order_is_decided_in_this_method": true, "net_moment_μB_per_formula_unit": 1.7, "formation_energy_with_spin_orbit_eV_per_atom": -0.27, "band_gap_with_spin_orbit_eV": 0.0, "states_at_fermi_level_with_spin_orbit_per_eV_per_atom": 0.41, "dimensions_of_bonding": 3, "is_polar": false, "nearest_neighbours_Å": {"Cr–Ge": 2.61, "Cr–Mn": 2.61, "Mn–Ir": 2.61}, "neighbours": {"Cr": "4 Mn at 2.61 Å, 4 Ge at 2.61 Å and 6 Ir at 3.01 Å", "Mn": "4 Cr at 2.61 Å, 4 Ir at 2.61 Å and 6 Ge at 3.01 Å", "Ir": "4 Mn at 2.61 Å, 4 Ge at 2.61 Å and 6 Cr at 3.01 Å", "Ge": "4 Cr at 2.61 Å, 4 Ir at 2.61 Å and 6 Mn at 3.01 Å"}, "lowest_mixture_of_other_formulas": [{"formula": "MnIrGe", "space_group": "Ima2", "share_of_atoms": 0.75, "formation_energy_eV_per_atom": -0.421, "structure_is_by_analogy": true}, {"formula": "Cr", "share_of_atoms": 0.25}], "energy_above_that_mixture_meV_per_atom": 40}, "structure": {"cell": {"a": 6.027}, "sites": [["Cr", "4a", 0, 0, 0], ["Mn", "4c", 0.25, 0.25, 0.25], ["Ir", "4b", 0.5, 0.5, 0.5], ["Ge", "4d", 0.75, 0.75, 0.75]], "relaxed_in": "r²SCAN", "before_relaxation": {"source": "a calculated one from the Open Quantum Materials Database", "space_group": "F-43m", "cell": {"a": 5.988}, "sites": [["Cr", "4a", 0, 0, 0], ["Mn", "4c", 0.25, 0.25, 0.25], ["Ir", "4b", 0.5, 0.5, 0.5], ["Ge", "4d", 0.75, 0.75, 0.75]]}}, "notes_on_the_results": {"notes": ["In a separate calculation of its elastic constants at 0 K, a strain lowered the structure's energy, so it came out mechanically unstable. These values are for it undistorted.", "The formation energy is relative to antiferromagnetic bcc Cr, antiferromagnetic δ-Mn (lower in r²SCAN than its usual form), fcc Ir and diamond Ge."]}, "run_times": {"relaxation_and_ground_state": ["The learned potential PET-OMat, first guess at the structure, which DFT may not use (4 atoms): 7 s on 4 vCPUs (AMD EPYC).", "r²SCAN single point, 13 runs (spin-polarised): from 6 s (4 atoms, 9×9×9 k-mesh, light settings) to 22 s (8 atoms, 512 k-points, light settings) on 4 vCPUs (AMD EPYC), summing to 2.6 min.", "r²SCAN single point, 2 runs (16 atoms, 256 k-points, spin-polarised, light settings): 14 to 19 s each on 16 vCPUs (AMD EPYC).", "r²SCAN relaxation, 2 runs (4 atoms, 9×9×9 k-mesh, spin-polarised): 15 s (6 steps) and 16 s (5 steps) on 4 vCPUs (AMD EPYC).", "r²SCAN relaxation, 3 runs (spin-polarised): from 11 s (4 atoms, 15×15×15 k-mesh, 4 steps) to 17 s (4 atoms, 16×16×16 k-mesh, 7 steps) on 16 vCPUs (AMD EPYC), summing to 41 s.", "r²SCAN single point with band energies, 3 runs (4 atoms, 16×16×16 k-mesh, spin-polarised): from 19 s (bands at 5 k-points) to 23 s (bands at 2 k-points) on 4 vCPUs (AMD EPYC), summing to 65 s.", "r²SCAN single point with density of states (4 atoms, 14×14×14 k-mesh, spin-polarised): 17 s on 4 vCPUs (AMD EPYC).", "r²SCAN+SOC single point with density of states (4 atoms, 14×14×14 k-mesh): 28 s on 16 vCPUs (AMD EPYC).", "Together these used 45 vCPU-minutes."]}}